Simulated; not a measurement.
{"formula": "YbS", "space_group": "Fm-3m", "property": "the optical frequencies, with the atoms that move in each", "method": {"name": "lattice dynamics at Γ, starting from the crystal as relaxed in LAK", "program": "VASP 6.6.1", "run_in": "LAK", "as_run": ["VASP calculated the vibrations at Γ from displacements in LAK, for the relaxed crystal."], "in_general": "The harmonic frequencies at the zone centre of the primitive cell are calculated in the ground state's own method and magnetic order, for a metal or an insulator. They leave out the longitudinal shift, anharmonicity and the rest of the zone, so they can't show that a crystal is stable. Against 15 or more crystals' measurements, r²SCAN's and HSE06's highest frequency was typically 2 or 3% off, more if soft. Our DFT code gives the force constants, or VASP the forces on displaced atoms, from which our own scripts take them. The scripts impose the crystal's symmetry and the acoustic sum rule, and find the modes."}, "notes": ["VASP calculated the vibrations at Γ from displacements in LAK, for the relaxed crystal."], "values": {"lowest_optical_vibration_at_Γ_in_cm⁻¹": 212, "highest_vibration_at_Γ_without_the_longitudinal_shift_in_cm⁻¹": 212}, "structure": {"cell": {"a": 5.633}, "sites": [["Yb", "4a", 0, 0, 0], ["S", "4b", 0.5, 0.5, 0.5]], "relaxed_in": "LAK", "starting_structure": "a measured one from the Crystallography Open Database"}, "notes_on_the_results": {"notes": ["Optical vibrations at Γ in cm⁻¹: 212 (×3). Its kinetic energy is 84% S and 16% Yb.", "Each element's frequency in cm⁻¹, if one of its atoms moved in every primitive cell, all in step, with the other atoms held, as a root mean square over sites and directions: Yb 84 and S 194. That leaves out the forces between an atom and its own copies, the nearest 4.0 Å away, so an atom that moved alone could be far faster. The root mean square of all the frequencies at Γ, with the three acoustic ones as zero, is 150 cm⁻¹."]}, "run_times": {"this_calculation": ["VASP, LAK forces in one displaced cell for Γ phonons, 4 runs (2 atoms, 17×17×17 k-mesh): 2.1 to 3.5 min each on 16 vCPUs, summing to 10 min."]}}